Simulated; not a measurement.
{"formula": "Tl4CdF6", "space_group": "R-3c", "property": "Bader charges", "method": {"name": "r²SCAN, with Bader's analysis of the density", "program": "our DFT code", "known_error": "In our tests on over 100 crystals, our DFT code's and VASP's mean charges of an element differed by 0.01 e in the median, and by about 0.3 e at most, in perchlorates, where our DFT code's match a calculation with all the electrons."}, "notes": ["A Bader charge is not an oxidation state: in a salt it's usually smaller, and in an alloy it also counts how the atoms share the space.", "Our own script averages the atoms' charges, and gives any maximum of the density on a bond between two like atoms of a non-metal or metalloid to those atoms.", "The values leave out spin–orbit coupling.", "The remaining notes are on the crystal's structure and ground state.", "Without spin–orbit coupling, the gap in r²SCAN of a halide of Tl or Pb is typically about 10% too narrow.", "With spin–orbit coupling a gap in r²SCAN is usually too narrow, so it needn't be nearer the real one than the gap without."], "values": {"mean_charges_e": {"Tl": 0.85, "Cd": 1.44, "F": -0.81}, "mean_basin_volumes_Å3": {"Tl": 28.4, "Cd": 13.4, "F": 14.7}}, "structure": {"cell": {"a": 10.587, "c": 13.289}, "sites": [["Tl", "6a", 0, 0, 0.25], ["Tl", "18e", 0.3579, 0, 0.25], ["Cd", "6b", 0, 0, 0], ["F", "36f", 0.0258, 0.1841, 0.4021]], "relaxed_in": "r²SCAN", "starting_structure": "a calculated one from the Alexandria database"}, "ground_state": {"method": "r²SCAN", "program": "our DFT code", "energy_above_hull_meV_per_atom": 42, "magnetic_order": "none"}, "run_times": {"this_property": ["Our DFT code, r²SCAN single point with Bader charges (22 atoms, 108 k-points): 28 s on 4 vCPUs (Intel Xeon)."]}}